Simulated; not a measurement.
{"material": "amorphous SiO₂/largely crystalline HfO₂ with an oxide layer of 75% Ba and 25% Ti", "family": "dipole layers between amorphous silica and largely crystalline hafnia", "design": {"dopant": "Ba", "codopant": "Ti", "share": 25}, "added_cations_1e14_per_cm2": {"Ba": 5.44, "Ti": 1.81}, "method": "Learned potentials made this structure. NEP89 quenched the two films, and PET-MAD relaxed them, and then, with every mass set to 25 u, melted the middle of the stack at 5000 K, held it at 3200 K for 4.5 ps, cooled it to 1400 K in 9 ps and then to 100 K, and relaxed it. r²SCAN at 500 eV (PAW, Γ point, dipole correction) then relaxed it for up to 12 steps, towards 0.12 eV/Å. Atoms tagged 0 stayed where the potentials put them, and those tagged 2 moved as one body. The undoped stacks' and crystalline oxides' values were calculated beforehand in the DFT code, with the same PAW files. A threshold shift is the vacuum step of a blank, which is the same stack with a layer of HfO₂, less this stack's.", "check_against_measurements": "This method missed its check: for six elements, differences between mean shifts were 0.32 V off, where 0.25 was allowed and predicting no change gives 0.44. That supports a large change's direction, and not its size. The other quantities are unchecked. No measured shift was compared for Ba. Measured with Ti alone, in other stacks: about +0.25 V for 1 nm of its oxide (Maeng et al., Applied Physics Letters 96, 082905, 2010).", "limits": "There is no silicon channel, gate metal or fixed charge, and the layer was put at the interface by hand. The potentials have no explicit long-range electrostatics. PET-MAD's energies favour large dipoles more than r²SCAN's do, so it probably exaggerates differences between layers. The slab's free faces can set its gap. The melt's height is fixed by an assumed volume for each oxide, which the added thickness mostly repeats.", "note": "This is one small glass. Its step scatters from glass to glass by 0.6 to 1.2 V, depending on the layer, so only the mean of many is a prediction. A state's shares are as the DFT code divides it among the atoms, and another division would give other shares.", "zero_of_the_shifts": "The blank only adds HfO₂ to HfO₂, which should shift nothing, yet its vacuum step lies 0.26 ± 0.05 V from that of the stack with no layer, for an unknown cause. So the zero of these shifts is unsure by about that much, and those from the blank were mostly more negative than the measured ones.", "threshold_shift_of_all_cells_V": {"mean": -1.033, "standard_error": 0.081, "cells": 127, "mean_from_the_stack_with_no_layer": -0.768}, "r2SCAN": {"vacuum_step_hafnia_less_silica_eV": -2.588, "slab_gap_eV": 2.008, "highest_filled_state_shares": {"Si": 0.04, "O": 0.95, "Hf": 0.0, "Ti": 0.0, "Ba": 0.01}, "lowest_empty_state_shares": {"Si": 0.0, "O": 0.45, "Hf": 0.55, "Ti": 0.0, "Ba": 0.0}, "threshold_shift_V": 1.428, "largest_force_left_eV_per_angstrom": 0.109, "dopants": {"Ba": {"effective_coordination_number": 4.92, "oxygen_bond_angstrom": 2.642, "share_of_its_oxygens_on_Si": 0.54, "share_of_its_oxygens_on_Hf": 0.42}, "Ti": {"effective_coordination_number": 3.9, "oxygen_bond_angstrom": 1.835, "share_of_its_oxygens_on_Si": 0.11, "share_of_its_oxygens_on_Hf": 0.78}}, "Si_O_Si_bridges": 44, "oxygens_on_one_Si": 8, "O_O_bonds": 0}, "structure_from_the_learned_potentials": {"cell_angstrom": [10.5, 10.5, 30.0], "elements": "Si Si O O Si O Si O Si Si O O O O O O Si O O Si O O Si O O O O O Si O O O O Si O O Si Si O O Si O Si Si O O Si Si O O O O O O Si O O O O O O O Si O O Si O Si Si O O Si O O O O O O Hf O Hf O O O Hf O O O O O O O Hf O O Hf O O O Hf O Hf Hf Hf Hf O Hf O Hf Hf O Hf O O O O O Hf O O Hf Hf O O Hf Hf O O O O O O O O O Hf Hf O O O Hf O Hf Hf O O Ti O O O Ba O O Ba Ba Ba Ti Ba O O O Ba", "tags": "010100001110000111011110010011111110011000011100010101100011100111101110222111122111211111221222111121221221211221212112212121111211122211211112111111111111111111", "positions_angstrom": [[4.026, 0.804, 6.24], [9.05, 2.769, 13.751], [7.85, 9.579, 5.394], [7.875, 6.492, 9.955], [6.425, 9.243, 6.152], [7.815, 1.216, 8.608], [9.622, 6.257, 6.07], [5.628, 2.714, 8.888], [4.766, 8.298, 10.734], [2.769, 2.607, 10.91], [5.199, 7.669, 12.105], [0.784, 2.546, 5.55], [5.471, 4.987, 5.601], [0.204, 5.222, 5.369], [9.85, 6.064, 7.688], [5.676, 7.806, 9.452], [7.007, 2.209, 9.615], [1.661, 9.914, 9.518], [6.724, 6.075, 7.662], [6.461, 6.456, 9.191], [10.363, 4.138, 9.636], [3.604, 3.889, 10.309], [9.308, 3.91, 10.836], [9.876, 7.841, 5.723], [8.093, 5.905, 5.56], [4.901, 9.933, 10.718], [2.8, 4.302, 5.489], [1.184, 4.244, 7.562], [8.235, 6.422, 11.525], [6.54, 1.453, 10.968], [1.542, 6.191, 9.289], [2.267, 1.889, 9.538], [8.774, 4.149, 14.558], [4.717, 4.038, 9.16], [5.607, 5.215, 9.819], [3.598, 0.368, 7.774], [8.024, 10.09, 8.518], [2.044, 6.934, 10.652], [7.203, 5.831, 12.558], [4.524, 2.376, 6.084], [1.084, 0.961, 5.853], [5.212, 10.276, 5.768], [9.383, 9.387, 5.964], [8.811, 9.398, 11.478], [9.373, 2.909, 12.136], [3.982, 1.757, 11.637], [1.238, 4.073, 5.95], [2.177, 0.593, 8.563], [4.113, 4.438, 7.741], [7.692, 1.815, 14.031], [6.049, 7.687, 5.754], [3.303, 7.835, 10.211], [2.629, 0.649, 5.372], [8.121, 9.5, 10.016], [7.079, 0.316, 13.75], [6.734, 9.429, 7.754], [9.28, 9.691, 7.569], [1.032, 0.646, 7.44], [7.936, 3.462, 10.068], [1.811, 2.987, 12.104], [0.835, 7.954, 11.007], [10.432, 10.447, 5.271], [4.257, 4.004, 6.184], [7.967, 10.084, 12.67], [2.357, 5.988, 11.885], [1.204, 9.538, 11.035], [10.214, 10.172, 11.398], [0.467, 5.274, 8.582], [5.209, 0.732, 11.575], [8.802, 7.863, 12.014], [2.225, 9.971, 12.146], [6.55, 6.152, 6.067], [5.464, 9.819, 23.917], [7.93, 8.4, 22.574], [2.914, 9.943, 24.03], [8.725, 8.514, 19.612], [9.471, 6.098, 19.936], [0.179, 1.317, 22.006], [2.665, 3.032, 18.352], [10.437, 9.971, 24.073], [9.766, 1.396, 23.72], [5.506, 7.477, 15.686], [0.162, 8.145, 22.005], [6.54, 3.33, 20.03], [9.532, 4.734, 23.587], [8.218, 4.934, 18.152], [9.6, 3.141, 19.88], [6.929, 6.203, 20.391], [4.122, 3.045, 19.781], [0.226, 4.748, 21.952], [3.025, 6.6, 23.958], [7.954, 4.548, 22.403], [5.479, 1.506, 19.859], [0.529, 3.059, 23.867], [8.398, 6.426, 24.048], [6.685, 10.004, 22.347], [3.717, 4.733, 18.028], [3.3, 1.886, 16.877], [5.36, 5.018, 21.94], [0.557, 4.824, 19.766], [5.493, 1.344, 22.111], [4.232, 8.574, 19.809], [4.169, 8.283, 23.468], [1.858, 3.055, 22.341], [7.699, 10.017, 18.647], [2.681, 8.31, 22.054], [1.57, 10.006, 22.424], [10.294, 2.096, 14.523], [4.22, 1.096, 23.721], [0.181, 1.307, 19.868], [0.868, 9.958, 20.414], [9.591, 8.075, 23.625], [0.338, 6.486, 23.929], [9.283, 0.68, 18.619], [2.759, 4.848, 22.113], [1.562, 3.018, 20.289], [5.746, 1.787, 24.729], [5.023, 5.041, 19.689], [6.903, 0.04, 20.427], [8.616, 3.006, 24.429], [6.895, 6.375, 22.53], [8.131, 4.4, 20.112], [8.004, 0.916, 22.999], [0.054, 7.488, 17.804], [4.288, 4.984, 23.622], [7.756, 6.89, 18.58], [6.464, 1.115, 18.108], [4.001, 0.198, 19.45], [5.254, 8.564, 21.696], [3.445, 3.06, 23.792], [1.398, 1.294, 18.332], [4.059, 6.653, 20.079], [1.017, 4.183, 17.958], [5.517, 6.812, 23.905], [2.699, 1.192, 22.2], [1.652, 6.51, 22.36], [4.369, 5.939, 16.514], [5.794, 8.711, 18.562], [5.977, 4.339, 24.409], [1.465, 6.529, 20.275], [2.754, 10.376, 17.575], [0.046, 7.234, 14.975], [0.277, 8.079, 19.663], [6.806, 2.853, 23.489], [2.569, 6.679, 16.072], [9.493, 5.368, 11.585], [5.911, 9.003, 16.438], [1.552, 9.583, 16.194], [2.482, 8.684, 18.737], [6.885, 10.089, 15.183], [5.545, 2.243, 15.854], [5.9, 6.0, 18.024], [5.56, 0.535, 13.179], [4.756, 5.294, 12.542], [1.979, 0.934, 13.928], [8.016, 6.712, 14.744], [1.087, 7.757, 16.261], [0.921, 5.075, 13.573], [4.789, 4.612, 15.224], [7.736, 8.452, 17.16], [4.408, 9.974, 16.501], [9.482, 2.88, 16.889]]}, "structure_after_r2SCAN": {"cell_angstrom": [10.5, 10.5, 30.0], "elements": "Si Si O O Si O Si O Si Si O O O O O O Si O O Si O O Si O O O O O Si O O O O Si O O Si Si O O Si O Si Si O O Si Si O O O O O O Si O O O O O O O Si O O Si O Si Si O O Si O O O O O O Hf O Hf O O O Hf O O O O O O O Hf O O Hf O O O Hf O Hf Hf Hf Hf O Hf O Hf Hf O Hf O O O O O Hf O O Hf Hf O O Hf Hf O O O O O O O O O Hf Hf O O O Hf O Hf Hf O O Ti O O O Ba O O Ba Ba Ba Ti Ba O O O Ba", "tags": "010100001110000111011110010011111110011000011100010101100011100111101110222111122111211111221222111121221221211221212112212121111211122211211112111111111111111111", "positions_angstrom": [[4.026, 0.804, 6.24], [9.013, 2.799, 13.707], [7.85, 9.579, 5.394], [7.939, 6.456, 9.916], [6.425, 9.243, 6.152], [7.815, 1.216, 8.608], [9.622, 6.257, 6.07], [5.628, 2.714, 8.888], [4.78, 8.319, 10.746], [2.761, 2.619, 10.894], [5.165, 7.775, 12.166], [0.784, 2.546, 5.55], [5.471, 4.987, 5.601], [0.204, 5.222, 5.369], [9.85, 6.064, 7.688], [5.76, 7.806, 9.527], [7.008, 2.211, 9.606], [1.698, 9.896, 9.514], [6.724, 6.075, 7.662], [6.498, 6.446, 9.194], [10.372, 4.142, 9.635], [3.602, 3.894, 10.296], [9.315, 3.905, 10.821], [9.876, 7.841, 5.723], [8.093, 5.905, 5.56], [4.876, 9.954, 10.639], [2.8, 4.302, 5.489], [1.184, 4.244, 7.562], [8.283, 6.43, 11.486], [6.534, 1.456, 10.958], [1.548, 6.193, 9.273], [2.236, 1.89, 9.542], [8.742, 4.2, 14.481], [4.726, 4.042, 9.153], [5.624, 5.214, 9.821], [3.598, 0.368, 7.774], [8.024, 10.09, 8.518], [2.069, 6.918, 10.63], [7.206, 5.893, 12.503], [4.524, 2.376, 6.084], [1.084, 0.961, 5.853], [5.212, 10.276, 5.768], [9.383, 9.387, 5.964], [8.858, 9.41, 11.47], [9.387, 2.892, 12.108], [3.969, 1.764, 11.615], [1.238, 4.073, 5.95], [2.177, 0.593, 8.563], [4.113, 4.438, 7.741], [7.634, 1.869, 13.949], [6.049, 7.687, 5.754], [3.355, 7.777, 10.187], [2.629, 0.649, 5.372], [8.157, 9.518, 10.022], [7.067, 0.348, 13.681], [6.734, 9.429, 7.754], [9.28, 9.691, 7.569], [1.032, 0.646, 7.44], [7.938, 3.461, 10.063], [1.805, 2.991, 12.098], [0.879, 7.949, 11.008], [10.432, 10.447, 5.271], [4.257, 4.004, 6.184], [8.022, 10.088, 12.681], [2.362, 5.969, 11.865], [1.252, 9.528, 11.03], [10.271, 10.173, 11.426], [0.467, 5.274, 8.582], [5.185, 0.733, 11.521], [8.85, 7.868, 11.984], [2.296, 9.94, 12.128], [6.55, 6.152, 6.067], [5.333, 9.933, 23.84], [7.798, 8.514, 22.497], [2.783, 10.057, 23.953], [8.634, 8.648, 19.527], [9.364, 6.227, 19.86], [0.041, 1.448, 21.928], [2.565, 3.112, 18.273], [10.306, 10.085, 23.996], [9.634, 1.51, 23.643], [5.477, 7.507, 15.615], [0.026, 8.247, 21.937], [6.425, 3.467, 19.913], [9.402, 4.848, 23.51], [8.095, 5.095, 18.072], [9.482, 3.272, 19.78], [6.813, 6.329, 20.342], [3.991, 3.112, 19.731], [0.091, 4.863, 21.873], [2.894, 6.714, 23.881], [7.823, 4.662, 22.326], [5.391, 1.616, 19.783], [0.398, 3.173, 23.79], [8.267, 6.54, 23.971], [6.554, 10.118, 22.27], [3.621, 4.805, 17.957], [3.218, 1.958, 16.812], [5.245, 5.091, 21.876], [0.446, 4.946, 19.663], [5.362, 1.458, 22.034], [4.161, 8.643, 19.728], [4.038, 8.396, 23.391], [1.728, 3.169, 22.264], [7.622, 10.151, 18.567], [2.55, 8.424, 21.977], [1.439, 10.12, 22.347], [10.218, 2.118, 14.532], [4.09, 1.21, 23.644], [0.077, 1.424, 19.787], [0.748, 10.073, 20.353], [9.46, 8.189, 23.548], [0.207, 6.6, 23.852], [9.193, 0.82, 18.533], [2.628, 4.962, 22.036], [1.439, 3.145, 20.207], [5.615, 1.9, 24.652], [4.893, 5.117, 19.617], [6.821, 0.163, 20.355], [8.485, 3.12, 24.352], [6.764, 6.488, 22.454], [8.024, 4.541, 20.025], [7.873, 1.03, 22.922], [0.012, 7.586, 17.728], [4.157, 5.097, 23.545], [7.589, 7.044, 18.521], [6.367, 1.226, 18.031], [3.958, 0.266, 19.379], [5.126, 8.687, 21.625], [3.314, 3.174, 23.714], [1.332, 1.358, 18.293], [3.954, 6.734, 20.054], [0.925, 4.279, 17.869], [5.386, 6.926, 23.828], [2.568, 1.306, 22.122], [1.521, 6.624, 22.283], [4.31, 5.982, 16.428], [5.776, 8.719, 18.528], [5.846, 4.453, 24.332], [1.352, 6.638, 20.203], [2.688, 10.457, 17.506], [0.027, 7.293, 14.901], [0.165, 8.184, 19.579], [6.675, 2.967, 23.412], [2.525, 6.733, 16.007], [9.508, 5.352, 11.597], [5.867, 9.049, 16.348], [1.517, 9.661, 16.118], [2.418, 8.778, 18.676], [6.85, 10.164, 15.137], [5.446, 2.223, 15.729], [5.77, 6.078, 17.978], [5.548, 0.505, 13.115], [4.763, 5.353, 12.504], [1.872, 0.928, 13.868], [8.01, 6.806, 14.656], [1.055, 7.829, 16.187], [0.938, 5.078, 13.563], [4.732, 4.635, 15.163], [7.673, 8.582, 17.081], [4.371, 10.031, 16.479], [9.358, 3.029, 16.816]]}, "run_times": ["melt and quench of 2 cells with the learned potential PET-MAD, 64 runs (162 atoms): 2,388 to 5,431 s each on 4 vCPUs (AMD EPYC, Intel Xeon).", "r²SCAN relaxation, 127 runs (162 atoms): 102 to 823 s each on 16 vCPUs (AMD EPYC, Intel Xeon).", "HSE06 single point, 4 runs (162 atoms): 502 to 1,070 s each on 16 vCPUs (AMD EPYC, Intel Xeon)."]}